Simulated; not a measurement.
{"formula": "PtSn2", "space_group": "Fm-3m", "property": "Mössbauer parameters", "of": {"nucleus": "119Sn"}, "method": {"name": "r²SCAN", "program": "dft", "known_error": "In our tests its isomer shifts missed 27 measured ones by 0.12 mm/s on average, and its splittings were typically a quarter off, and too large for tin(II)."}, "notes": ["The parameters are for atoms at rest.", "The isomer shift is against CaSnO₃ or SnO₂, from the density at the nucleus by a straight line that is fitted to measured shifts. How well it ranks similar crystals hasn't been tested.", "The values leave out spin–orbit coupling."], "structure": {"cell": {"a": 6.48}, "sites": [["Pt", "4a", 0, 0, 0], ["Sn", "8c", 0.25, 0.25, 0.25]], "relaxed_in": "r²SCAN", "starting_structure": "a measured one from the Crystallography Open Database"}, "values": {"sites": {"Sn": {"isomer_shift_mm_per_s": 2.09, "quadrupole_splitting_mm_per_s": 0}}}, "ground_state": {"method": "r²SCAN", "program": "dft", "energy_above_hull_meV_per_atom": 0, "magnetic_order": "none"}, "notes_on_the_results": {"notes": ["By Löwdin's projections, Sn's valence shell holds 1.49 s and 2.52 p electrons. These counts move charge from anions to cations, so they compare only between sites with like neighbours, and to about 0.03 electron. In a few test crystals an s electron was worth about +3.6 mm/s of shift, and a p electron −0.4."]}, "run_times": {"this_property": ["r²SCAN single point with electric field gradients, 2 runs (3 atoms): 7 s (18×18×18 k-mesh) and 13 s (25×25×25 k-mesh) on 4 vCPUs (AMD EPYC).", "r²SCAN single point (3 atoms, 15×15×15 k-mesh): 6 s on 4 vCPUs (AMD EPYC).", "Together these used 1.7 vCPU-minutes."]}}